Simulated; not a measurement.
{"formula": "Fe3BO6", "space_group": "Pnma", "property": "refractive index and optical absorption", "method": {"name": "r²SCAN+U by independent particles, moved to HSE06's gap, without excitons, local fields, phonons or spin–orbit coupling", "program": "dft", "known_error": "We have no test on magnets, and in our tests on 54 other crystals with direct gaps over 1.2 eV, it missed the refractive index measured below the gap by 3% on average."}, "notes": ["In a magnet one shift for all transitions is crude, and those within an ion's own shell, which colour many such crystals, are missing.", "The onsets share the error of HSE06's gap. In our tests on 44 magnetic insulators of 3d metals, HSE06 missed the measured gap, mostly an edge of absorption, by 0.7 eV on average, and was usually too wide.", "Coordinates of k are in the reciprocal axes of the conventional cell.", "The remaining notes are on the crystal's structure and ground state.", "In our tests on oxides, the gap in r²SCAN with a U missed measured ones by 0.5 eV on average, and was about as often too wide as too narrow.", "r²SCAN+U can choose the wrong magnetic order, or give one to a crystal that really has none."], "structure": {"cell": {"a": 10.06, "b": 8.549, "c": 4.474}, "sites": [["Fe", "4c", 0.0874, 0.25, 0.0256], ["Fe", "8d", 0.1288, 0.5646, 0.5195], ["B", "4c", 0.2827, 0.25, 0.5894], ["O", "4c", 0.2814, 0.25, 0.2684], ["O", "4c", 0.4189, 0.25, 0.7249], ["O", "8d", 0.0348, 0.0824, 0.2656], ["O", "8d", 0.2148, 0.1119, 0.7342]], "relaxed_in": "r²SCAN+U (U = 2.5 eV on Fe)", "starting_structure": "a measured one from the Crystallography Open Database"}, "values": {"refractive_index_at_long_wavelengths": 2.17, "electronic_permittivity": 4.72, "refractive_index_at_589_nm": 2.28, "refractive_index_at_589_nm_by_polarisation": {"along a": 2.29, "along b": 2.31, "along c": 2.24}, "birefringence_at_long_wavelengths": 0.055, "birefringence_at_589_nm": 0.069, "abbe_number": 14, "onset_of_direct_absorption_at_1_per_μm_eV": 3.44, "onset_above_band_gap_eV": 0.3, "onset_of_direct_absorption_at_10_per_μm_eV": 3.69, "direct_absorption_at_589_nm_per_μm": 0, "efficiency_of_an_ideal_solar_cell_0.5_μm_thick_by_direct_absorption_percent": 1.6}, "ground_state": {"method": "r²SCAN+U", "program": "dft", "energy_above_hull_meV_per_atom": 3, "magnetic_order": "antiferromagnetic"}, "notes_on_the_results": {"notes": ["Every transition is moved up by 0.95 eV, which makes the least direct gap 3.14 eV, as in HSE06. That is also its band gap.", "The transition across r²SCAN+U's least direct gap, at the zone-boundary point k = (0.5, 0, 0), is forbidden or nearly so: its Kane energy 2|p|²/m is under 0.01 eV. The first transition at that point whose mean Kane energy is 1 eV or more lies 2.53 eV higher.", "The polarisations' onsets lie close together: their spread, from where one reaches 1 per μm to where all do, is 0.08 eV.", "Up to 10 eV, the mean ε₂, smoothed, has peaks of 4.7 at 4.1 eV and 5.7 at 5.3 eV.", "Sunlight (AM1.5G) offers 1.2 mA/cm² above the band gap of 3.14 eV, of which a film 500 nm thick on a mirror, with no reflection at its front, absorbs 0.6. With only the radiative loss of a perfect absorber with that gap, a film's efficiency would be 1.6%."]}, "run_times": {"this_property": ["HSE06 single point with band energies (40 atoms, 30 k-points, bands at 7 k-points, spin-polarised): 71 s on 32 vCPUs (AMD EPYC).", "r²SCAN+U single point with independent-particle optics, 2 runs (40 atoms, 108 k-points, spin-polarised): 2.2 min (1 k-point for the optics, 112 empty bands) and 42 min (155 empty bands) on 16 vCPUs (AMD EPYC).", "Together these used 12 vCPU-hours."]}}